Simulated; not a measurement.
{"title": "First ligand exchange, on Si(100)-(2×1), with one OH and one H on each dimer, and every OH on the same side of the row: SiH₂(NEt₂)₂ binds at O–H and loses NEt₂ as HNEt₂", "sort": "first ligand exchange", "process": "Steps of this sort occur in a precursor's half-cycle of atomic layer deposition. These molecules and this surface are one of many combinations that were calculated for comparison, and need not be a working process.", "equation": "O–H* + SiH₂(NEt₂)₂ → O–SiH₂(NEt₂)* + HNEt₂", "notation": "A star marks what is bound to the surface. NEt₂ is diethylamido.", "surface": "Si(100)-(2×1), with one OH and one H on each dimer, and every OH on the same side of the row", "molecules": ["SiH₂(NEt₂)₂, bis(diethylamino)silane (BDEAS)", "HNEt₂, diethylamine"], "series": [{"series": "on several surfaces: SiH₂(NEt₂)₂ binds at X–H and loses NEt₂ as HNEt₂", "what_changes": "the surface", "here": "Si(100)-(2×1), with one OH and one H on each dimer, and every OH on the same side of the row"}, {"series": "on Si(100)-(2×1), with one OH and one H on each dimer, and every OH on the same side of the row: SiH₂L₂ binds at O–H and loses L as HL", "what_changes": "the ligand L", "here": "NEt₂"}, {"series": "on Si(100)-(2×1), with one OH and one H on each dimer, and every OH on the same side of the row: SiH₂(NEt₂)₂ loses one NEt₂ after another, the first as it arrives from the gas", "what_changes": "the number of ligands already lost", "here": 0}], "method": {"slab": "The slab was cut from the bulk crystal, with 7 atomic layers and an H-capped back. The lowest 2 layers and their H are held. The best arrangements from annealing with the learned potential PET-MAD-S were at most 0.01 eV lower in DFT. The cell has r²SCAN+rVV10's own lattice constants. For this record DFT relaxed all but the 32 held atoms of the slab's 84 (Si₅₆H₂₄O₄), in a periodic cell of 10.87 by 10.87 Å at 90° (1.18 nm²) that is 30 Å high.", "dft": "Plane-wave PAW DFT in our DFT code, with a cutoff of 540 eV (around which the plane waves fade out), a 2×2 mesh of k-points shifted from Γ by 0.5 and 0.5 of a step, Gaussian smearing of 0.01 eV and a dipole correction. Each gas is one molecule in a box, at the same cutoff. Structures were converged on r²SCAN+rVV10's own forces, to 0.03 eV/Å unless a doubt says otherwise, by our optimiser, in which a learned potential only chooses the next point. Each energy is then a single point with a search for lower electronic states, magnetic ones included. The values in HSE06-D3(BJ), rev-vdW-DF2, RPBE and ωB97M-V are such single points on r²SCAN+rVV10's structures, and not those methods' own minima or saddles. RPBE has no dispersion term, so can put a state that dispersion binds, as it does a large adsorbed molecule, far too high.", "search": "Paths were searched with the potential PET-MAD (PET-MAD-S 1.6, learned from r²SCAN without spin), with D3(BJ) added. From 2 choices of reacting atoms it relaxed 281 poses with the bonds half made, tried to climb from 33 of them to saddles, and drove the bonds from 20 other starts, and found 50 paths, repeats included. A second learned potential made 183 further searches for saddles and relaxed 200 poses of the adsorbed gas. 10 of the lowest paths were then tried in DFT. The record gives one that runs downhill from the gas if there is one, and otherwise the lowest, preferring those without side reactions. Each saddle has a negative curvature in DFT, and was followed down on both sides. A lower path, or another reaction altogether, may exist. Any barrier between the gas and the path's start wasn't searched for in DFT.", "clusters": "A value “on a cluster” is the slab's in ωB97M-V, plus the named method's less ωB97M-V's on C8H26N2OSi2, which is cut from each structure around the reacting atoms, with H on its 3 cut bonds. A gas is its own cluster. Those runs are our DFT code's, all-electron and scalar-relativistic, with the functionals in x2c-TZVPPall with added diffuse functions, and with no counterpoise correction. CCSD(T) is on restricted Hartree–Fock orbitals, with a frozen core and frozen natural orbitals, in x2c-TZVPPall, and MP2 adds the step to x2c-QZVPPall with diffuse functions, without extrapolating. Whatever the cluster leaves out, such as most of a molecule's binding by dispersion, stays the hybrid's. As a test of the cut, the change from r²SCAN+rVV10 to ωB97M-V in the barrier differs by 0.01 eV between cluster and slab, or 2% of that value.", "zero_point_terms": "They are harmonic, from the vibrations of 14 atoms at and around the reacting bonds, with all the others held. Each is for r²SCAN+rVV10's own states, and needn't suit a method whose value is between others. None is given for a value whose free molecule isn't wholly among those atoms.", "warnings": "The optimiser's points go through the program's interface for dynamics, which can warn of a trajectory's energy whenever the search jumps to an unrelated structure. A real change of electronic state at a given structure shows against its single point, and is then listed as a doubt."}, "known_errors": ["This sort of step missed our check against measurements. Against 4 measured apparent activation energies, of silanes with silica's OH and of water with Al–CH₃, with zero-point terms added, r²SCAN+rVV10 was off by 0.27 eV on average (31% of their mean size), and too low in 2. On the same structures the error was 0.26 eV (30%) in HSE06-D3(BJ), 0.28 eV (33%) in rev-vdW-DF2, 0.48 eV (56%) in RPBE. Of 5 differences over 0.3 eV between those cases, r²SCAN+rVV10 had the right sign in 3, and was off by 0.45 eV (55%) on average. One reference was measured in supercritical CO₂, and one is our slope through two measured rates. No barrier of a metal precursor, or on a nitride, was checked. As a rough test of energies, one molecule's ligand exchanges in r²SCAN+rVV10 released this share of a whole cycle's measured heat, which includes the film's condensation: 72% for Al₂O₃.", "In 97 random steps of this kind, searched with one potential, a second search with twice the tries found a path more than 0.1 eV lower, or one with no barrier, in 16, where barriers averaged 0.9 eV. Three slower ones hadn't ended, and neither search can find a mechanism that wasn't among its routes.", "On our structures, mostly of non-metals, VASP's single points repeated 133 of r²SCAN+rVV10's barriers to 0.008 eV on average (1% of their mean size), and 159 reaction energies to 0.012 eV (1%). A finer k-mesh moved such values by under 0.01 eV on average (under 1%), and by 0.17 eV at most.", "Energies are electronic ones, extrapolated to no smearing, with no zero-point, thermal or entropy terms and no spin–orbit coupling. They hold for this slab and coverage, and the slab's size wasn't varied for this case."], "doubts": ["Some of these results are doubtful; see the notes after them."], "reacting_bonds": {"site_and_mechanism": "at an OH bonded to one Si, with that group's own hydrogen", "bonds_to_form": ["H84–N105", "Si85–O83"], "bonds_to_break": ["O83–H84"], "bonds_free_to_break_or_stay": ["Si85–N105"]}, "outcome": "Two saddles were found on the path. The path's largest rise is from the path's end to the products apart.", "values": [{"quantity": "barrier", "definition": "The energy of saddle 1 less that of the adsorbed complex. It's the path's largest rise from a minimum to a later saddle. The path itself starts 0.06 eV above the latter, and no barrier between those two was calculated.", "eV": {"r²SCAN+rVV10": 0.29, "CCSD(T) on a cluster": 0.32, "HSE06-D3(BJ)": 0.33, "rev-vdW-DF2": 0.26, "RPBE": 0.68, "ωB97M-V": 0.3}, "agreement": "The slab's 4 methods with dispersion span 0.07 eV, or 24% of r²SCAN+rVV10's value.", "zero_point_term_to_add_eV": {"r²SCAN+rVV10": 0.03}}, {"quantity": "saddle's energy from the gas", "definition": "The energy of saddle 1 less that of the reactants apart. It's negative where the saddle lies below the gas's level.", "eV": {"r²SCAN+rVV10": -0.53, "CCSD(T) on a cluster": -0.56, "HSE06-D3(BJ)": -0.57, "rev-vdW-DF2": -0.55, "RPBE": 0.94, "ωB97M-V": -0.58}, "agreement": "The slab's 4 methods with dispersion agree on the sign, and span 0.05 eV, or 9% of r²SCAN+rVV10's value. RPBE, without dispersion, has the opposite sign to r²SCAN+rVV10."}, {"quantity": "reverse barrier", "definition": "The energy of saddle 1 less that of the path's end. It's the largest such rise on the way back from the path's end.", "eV": {"r²SCAN+rVV10": 0.81, "CCSD(T) on a cluster": 0.9, "HSE06-D3(BJ)": 0.88, "rev-vdW-DF2": 0.73, "RPBE": 1.09, "ωB97M-V": 0.87}, "agreement": "The slab's 4 methods with dispersion span 0.15 eV, or 19% of r²SCAN+rVV10's value.", "zero_point_term_to_add_eV": {"r²SCAN+rVV10": 0.01}}, {"quantity": "largest rise", "definition": "Each method's own largest rise from one state to a later one, between the reactants and the products, among the states that it calculated. In r²SCAN+rVV10 it's from the path's end to the products apart.", "eV": {"r²SCAN+rVV10": 0.48, "CCSD(T) on a cluster": 0.52, "HSE06-D3(BJ)": 0.51, "rev-vdW-DF2": 0.46, "RPBE": 0.94, "ωB97M-V": 0.54}, "agreement": "The slab's 4 methods with dispersion span 0.08 eV, or 17% of r²SCAN+rVV10's value."}, {"quantity": "adsorption energy", "definition": "The energy of the adsorbed complex less that of the reactants apart. It's negative where the gas binds, before it reacts. Only places near the reacting sites were searched.", "eV": {"r²SCAN+rVV10": -0.82, "CCSD(T) on a cluster": -0.88, "HSE06-D3(BJ)": -0.9, "rev-vdW-DF2": -0.81, "RPBE": 0.26, "ωB97M-V": -0.88}, "agreement": "The slab's 4 methods with dispersion agree on the sign, and span 0.09 eV, or 11% of r²SCAN+rVV10's value. RPBE, without dispersion, has the opposite sign to r²SCAN+rVV10."}, {"quantity": "reaction energy", "definition": "The energy of the products apart less that of the reactants apart. It's negative where the step releases energy. The surface after was relaxed from this path's end, and may not be in its lowest form.", "eV": {"r²SCAN+rVV10": -0.87, "CCSD(T) on a cluster": -0.94, "HSE06-D3(BJ)": -0.95, "rev-vdW-DF2": -0.82, "RPBE": -0.44, "ωB97M-V": -0.91}, "agreement": "The slab's 4 methods with dispersion agree on the sign, and span 0.13 eV, or 15% of r²SCAN+rVV10's value. RPBE, without dispersion, has the same sign as r²SCAN+rVV10."}, {"quantity": "reaction energy to the lowest product found", "definition": "The same equation's energy, to the lowest product of a separate search over sites and conformers, which a learned potential proposed and DFT relaxed. No path to that product was calculated. This case's series take this value. Its route or site, before it relaxed: at an OH bonded to one Si, with that group's own hydrogen. In it O83 is bonded to Si85 and Si56; Si85 is bonded to H87, H86, O83 and N105.", "eV": {"r²SCAN+rVV10": -1.09, "HSE06-D3(BJ)": -1.13, "rev-vdW-DF2": -1.03, "RPBE": -0.48, "ωB97M-V": -1.09}, "agreement": "The slab's 4 methods with dispersion agree on the sign, and span 0.10 eV, or 9% of r²SCAN+rVV10's value. RPBE, without dispersion, has the same sign as r²SCAN+rVV10."}, {"quantity": "reaction energy before anything leaves", "definition": "The energy of the path's end less that of the reactants apart.", "eV": {"r²SCAN+rVV10": -1.34, "CCSD(T) on a cluster": -1.46, "HSE06-D3(BJ)": -1.45, "rev-vdW-DF2": -1.28, "RPBE": -0.16, "ωB97M-V": -1.45}, "agreement": "The slab's 4 methods with dispersion agree on the sign, and span 0.17 eV, or 13% of r²SCAN+rVV10's value. RPBE, without dispersion, has the same sign as r²SCAN+rVV10."}, {"quantity": "desorption energy of what leaves", "definition": "The energy of the products apart less that of the path's end. It includes the surface's relaxation afterwards, and no barrier to it was searched for.", "eV": {"r²SCAN+rVV10": 0.48, "CCSD(T) on a cluster": 0.52, "HSE06-D3(BJ)": 0.51, "rev-vdW-DF2": 0.46, "RPBE": -0.28, "ωB97M-V": 0.54}, "agreement": "The slab's 4 methods with dispersion agree on the sign, and span 0.08 eV, or 17% of r²SCAN+rVV10's value. RPBE, without dispersion, has the opposite sign to r²SCAN+rVV10."}], "notes": ["Where two minima follow each other on the path, the saddle between them wasn't located. They can differ in conformation or in bonding.", "No rate is given, since the barrier or the vibrations that were calculated don't support one."], "states": {"about": "All of these are r²SCAN+rVV10's, unless a key names another method. An atom's number is its place in the cell, and a bonded neighbour is any atom within about 1.3 times the sum of the covalent radii, which at a saddle can be a mere contact. Energies count from the surface before the step, with any arriving gas far away. An imaginary wavenumber is from DFT's curvature along a direction that the optimiser's model gave, so its size is a lower limit. Stiff vibrations are the harmonic ones above 1300 cm⁻¹, of the atoms around the reacting bonds alone. Bader's charges are left out where their basins were doubtful, and on a slab with covalent bonds between like atoms, where their signs can mislead. Löwdin's are on another scale, and are too positive by the electrons that their orbitals miss, as their mean shows. A slab's gap and edges are those of the whole thin slab at its k-points, surface states and underside included, so they aren't the material's own. Those points omit Γ, so they can overstate even the slab's gap, and serve only to compare states. Where a molecule has no bound empty level, its LUMO is a state of its box. The dipole is the whole cell's, and is positive where its positive end is on top.", "in_order": [{"state": "the surface before the step", "is": "a minimum", "lengths_Å": {"O83–H84": 0.96}, "stiff_vibrations_per_cm": [3817], "bonded_neighbours_Å": {"O83": "H84 0.96, Si56 1.67", "H84": "O83 0.96"}, "loewdin_charges_e": {"O83": -0.75, "H84": 0.43, "mean of all atoms": 0.04}, "gap_eV": {"r²SCAN+rVV10": 1.54, "HSE06-D3(BJ)": 1.99}, "band_edges_from_the_vacuum_eV": {"r²SCAN+rVV10": {"highest_filled": -4.92, "lowest_empty": -3.38}, "HSE06-D3(BJ)": {"highest_filled": -5.22, "lowest_empty": -3.23}}, "dipole_e_Å": 0.22}, {"state": "the arriving gas", "is": "a molecule of SiC₈H₂₂N₂", "lengths_Å": {"Si85–N105": 1.71}, "bonded_neighbours_Å": {"Si85": "H86 1.49, H87 1.49, N90 1.71, N105 1.71", "N105": "C104 1.45, C106 1.46, Si85 1.71"}, "loewdin_charges_e": {"Si85": 1.07, "N105": -0.5, "mean of all atoms": 0.04}, "homo_lumo_gap_eV": {"r²SCAN+rVV10": 4.79, "HSE06-D3(BJ)": 5.15}}, {"state": "the adsorbed complex", "is": "a minimum off the path, the lowest that was found with the gas whole, which may lie at another site", "energy_eV": -0.82, "lengths_Å": {"Si85–N105": 1.71, "N90–H84": 1.76, "Si85–H84": 2.63}, "bonded_neighbours_Å": {"H84": "O83 1.00", "Si85": "H87 1.48, H86 1.48, N105 1.71, N90 1.75", "N90": "C89 1.47, C91 1.47, Si85 1.75", "N105": "C104 1.46, C106 1.46, Si85 1.71"}, "loewdin_charges_e": {"H84": 0.37, "Si85": 1.06, "N90": -0.48, "N105": -0.49, "mean of all atoms": 0.04}, "gap_eV": {"r²SCAN+rVV10": 1.54, "HSE06-D3(BJ)": 1.99}, "dipole_e_Å": 0.6}, {"state": "the path's start", "is": "a minimum", "energy_eV": -0.76, "lengths_Å": {"H84–N105": 1.75, "Si85–O83": 3.06, "O83–H84": 1.0, "Si85–N105": 1.76}}, {"state": "saddle 1", "is": "a saddle", "energy_eV": -0.53, "lengths_Å": {"H84–N105": 1.06, "Si85–O83": 2.42, "O83–H84": 1.62, "Si85–N105": 1.89}, "angles_deg": {"O83–H84–N105": 134, "Si85–N105–H84": 94, "H84–O83–Si85": 63, "N105–Si85–O83": 69}, "imaginary_wavenumber_per_cm": 81, "bonded_neighbours_Å": {"O83": "Si56 1.61", "H84": "N105 1.06", "Si85": "H86 1.47, H87 1.47, N90 1.72, N105 1.89", "N105": "H84 1.06, C104 1.48, C106 1.49, Si85 1.89"}, "loewdin_charges_e": {"O83": -0.87, "H84": 0.34, "Si85": 1.05, "N105": -0.33, "mean of all atoms": 0.04}, "gap_eV": {"r²SCAN+rVV10": 1.49, "HSE06-D3(BJ)": 1.94}, "dipole_e_Å": 1.07}, {"state": "intermediate 1", "is": "a minimum", "energy_eV": -0.81, "lengths_Å": {"H84–N105": 1.02, "Si85–O83": 1.79, "O83–H84": 2.09, "Si85–N105": 1.97}}, {"state": "saddle 2", "is": "a saddle", "energy_eV": -0.66, "lengths_Å": {"H84–N105": 1.02, "Si85–O83": 1.73, "O83–H84": 2.01, "Si85–N105": 2.22}, "angles_deg": {"O83–H84–N105": 100, "Si85–N105–H84": 96, "H84–O83–Si85": 85, "N105–Si85–O83": 74}, "imaginary_wavenumber_per_cm": 95, "bonded_neighbours_Å": {"O83": "Si56 1.64, Si85 1.73", "H84": "N105 1.02", "Si85": "H86 1.50, H87 1.51, O83 1.73, N90 1.76, N105 2.22", "N105": "H84 1.02, C104 1.47, C106 1.49, Si85 2.22"}, "loewdin_charges_e": {"O83": -0.82, "H84": 0.32, "Si85": 1.13, "N105": -0.33, "mean of all atoms": 0.04}, "gap_eV": {"r²SCAN+rVV10": 1.53, "HSE06-D3(BJ)": 1.98}, "dipole_e_Å": 0.78}, {"state": "intermediate 2", "is": "a minimum", "energy_eV": -1.28, "lengths_Å": {"H84–N105": 1.02, "Si85–O83": 1.65, "O83–H84": 2.54, "Si85–N105": 3.22}, "bonded_neighbours_Å": {"O83": "Si85 1.65, Si56 1.65", "H84": "N105 1.02", "Si85": "H86 1.49, H87 1.49, O83 1.65, N90 1.69", "N105": "H84 1.02, C104 1.46, C106 1.46"}, "loewdin_charges_e": {"O83": -0.8, "H84": 0.28, "Si85": 1.19, "N105": -0.4, "mean of all atoms": 0.04}, "gap_eV": {"r²SCAN+rVV10": 1.54, "HSE06-D3(BJ)": 1.98}, "dipole_e_Å": 0.37}, {"state": "the path's end", "is": "a minimum", "energy_eV": -1.34, "lengths_Å": {"H84–N105": 1.01, "Si85–O83": 1.65, "O83–H84": 2.28, "Si85–N105": 3.31}, "bonded_neighbours_Å": {"O83": "Si85 1.65, Si56 1.65", "H84": "N105 1.01", "Si85": "H87 1.49, H86 1.49, O83 1.65, N90 1.69", "N105": "H84 1.01, C104 1.46, C106 1.46"}, "loewdin_charges_e": {"O83": -0.8, "H84": 0.28, "Si85": 1.18, "N105": -0.4, "mean of all atoms": 0.04}, "gap_eV": {"r²SCAN+rVV10": 1.54, "HSE06-D3(BJ)": 1.98}, "dipole_e_Å": 0.3}, {"state": "the surface after the step", "is": "a minimum", "lengths_Å": {"Si85–O83": 1.64}, "stiff_vibrations_per_cm": [2146, 2190], "bonded_neighbours_Å": {"O83": "Si85 1.64, Si56 1.65", "Si85": "H87 1.49, H86 1.49, O83 1.64, N90 1.69"}, "loewdin_charges_e": {"O83": -0.8, "Si85": 1.2, "mean of all atoms": 0.04}, "gap_eV": {"r²SCAN+rVV10": 1.54, "HSE06-D3(BJ)": 1.99}, "band_edges_from_the_vacuum_eV": {"r²SCAN+rVV10": {"highest_filled": -4.7, "lowest_empty": -3.16}, "HSE06-D3(BJ)": {"highest_filled": -5.0, "lowest_empty": -3.01}}, "dipole_e_Å": 0.36}, {"state": "the leaving gas", "is": "a molecule of C₄H₁₁N", "lengths_Å": {"H84–N105": 1.02}, "bonded_neighbours_Å": {"H84": "N105 1.02", "N105": "H84 1.02, C106 1.46, C104 1.46"}, "loewdin_charges_e": {"H84": 0.29, "N105": -0.42, "mean of all atoms": 0.04}, "homo_lumo_gap_eV": {"r²SCAN+rVV10": 5.15, "HSE06-D3(BJ)": 5.58}}]}, "structures": {"about": "Positions in Å of the reacting groups and the atoms that hold them, with the vacuum along +z. The slab is periodic in its plane, so two bonded atoms may be printed a cell apart. The minima and saddles are r²SCAN+rVV10's.", "the path's start": "Si56 11.33 2.11 14.97; O83 10.61 2.15 16.46; H84 10.94 2.61 17.29; Si85 9.61 4.53 18.09; H86 8.52 3.58 17.77; H87 10.27 5.16 16.92; C88 6.39 5.53 19.08; C89 7.71 5.49 19.85; N90 8.90 5.76 19.05; C91 9.44 7.11 19.10; C92 8.51 8.18 18.53; H93 6.24 6.48 18.58; H94 6.38 4.75 18.31; H95 5.55 5.35 19.75; H96 7.68 6.23 20.67; H97 7.80 4.52 20.34; H98 9.69 7.37 20.14; H99 10.38 7.12 18.54; H100 7.60 8.26 19.11; H101 8.25 7.93 17.49; H102 9.00 9.15 18.52; C103 9.75 1.44 19.54; C104 10.56 2.67 19.91; N105 10.89 3.54 18.77; C106 12.20 4.20 18.93; C107 13.36 3.26 18.62; H108 10.31 0.82 18.83; H109 8.80 1.70 19.08; H110 9.55 0.84 20.43; H111 10.03 3.25 20.69; H112 11.50 2.35 20.37; H113 12.26 5.04 18.23; H114 12.30 4.61 19.94; H115 13.35 2.37 19.26; H116 13.32 2.93 17.58; H117 14.32 3.77 18.77", "saddle 1": "Si56 11.27 2.14 15.02; O83 10.63 2.29 16.50; H84 11.25 2.56 17.97; Si85 9.69 4.13 17.75; H86 8.56 3.21 17.58; H87 10.41 4.85 16.68; C88 6.55 5.25 18.95; C89 7.91 5.10 19.64; N90 9.07 5.35 18.79; C91 9.65 6.69 18.87; C92 8.70 7.82 18.50; H93 6.43 6.24 18.51; H94 6.45 4.52 18.15; H95 5.75 5.09 19.67; H96 7.96 5.77 20.51; H97 7.96 4.08 20.05; H98 10.04 6.87 19.88; H99 10.51 6.72 18.20; H100 7.86 7.89 19.20; H101 8.30 7.68 17.49; H102 9.23 8.78 18.51; C103 9.77 1.36 19.70; C104 10.62 2.58 19.98; N105 11.05 3.26 18.73; C106 12.24 4.14 18.93; C107 13.53 3.34 18.94; H108 10.29 0.66 19.06; H109 8.83 1.62 19.21; H110 9.53 0.86 20.64; H111 10.10 3.32 20.59; H112 11.53 2.29 20.52; H113 12.28 4.85 18.10; H114 12.09 4.70 19.85; H115 13.57 2.61 19.75; H116 13.65 2.81 17.99; H117 14.38 4.01 19.04", "saddle 2": "Si56 11.40 2.17 14.96; O83 11.03 2.41 16.54; H84 11.49 1.79 18.39; Si85 9.94 3.50 17.32; H86 8.72 2.63 17.35; H87 10.06 4.47 16.18; C88 7.03 4.78 19.13; C89 8.48 4.47 19.50; N90 9.43 4.76 18.44; C91 10.08 6.05 18.49; C92 9.15 7.26 18.58; H93 6.88 5.84 18.88; H94 6.73 4.20 18.26; H95 6.36 4.53 19.96; H96 8.76 5.01 20.42; H97 8.52 3.41 19.75; H98 10.78 6.11 19.34; H99 10.70 6.15 17.58; H100 8.56 7.24 19.49; H101 8.47 7.30 17.73; H102 9.74 8.18 18.58; C103 9.77 0.96 20.11; C104 10.73 2.12 20.25; N105 11.18 2.59 18.93; C106 12.33 3.53 19.02; C107 13.67 2.82 19.18; H108 10.25 0.12 19.60; H109 8.89 1.23 19.53; H110 9.44 0.61 21.09; H111 10.27 2.96 20.77; H112 11.60 1.81 20.85; H113 12.37 4.14 18.12; H114 12.13 4.21 19.86; H115 13.72 2.22 20.09; H116 13.85 2.18 18.32; H117 14.48 3.56 19.22", "the path's end": "Si56 11.40 2.19 14.95; O83 11.03 2.57 16.52; H84 12.14 1.25 18.02; Si85 9.67 2.88 17.38; H86 9.22 1.65 18.09; H87 8.65 3.24 16.35; C88 8.51 3.87 20.65; C89 9.88 3.79 19.98; N90 9.85 4.09 18.55; C91 10.29 5.43 18.15; C92 9.44 6.55 18.74; H93 8.07 4.85 20.54; H94 7.83 3.14 20.21; H95 8.60 3.64 21.72; H96 10.58 4.49 20.46; H97 10.31 2.79 20.12; H98 11.34 5.57 18.43; H99 10.26 5.48 17.06; H100 9.52 6.58 19.82; H101 8.39 6.43 18.47; H102 9.79 7.52 18.36; C103 11.41 -0.89 19.34; C104 12.43 0.17 19.72; N105 12.13 1.41 19.02; C106 13.03 2.52 19.31; C107 14.50 2.31 18.95; H108 11.46 -1.10 18.27; H109 10.40 -0.55 19.57; H110 11.59 -1.83 19.87; H111 12.38 0.37 20.80; H112 13.44 -0.21 19.52; H113 12.65 3.39 18.77; H114 12.94 2.76 20.38; H115 14.96 1.52 19.55; H116 14.59 2.03 17.90; H117 15.07 3.22 19.10"}, "notes_on_the_results": {"doubts": ["In saddle 1 the molecule comes within 2.6 Å of its periodic image, so the values are those of a crowded layer."]}, "run_times": ["search for the step's paths with the learned potential PET-MAD and D3(BJ) (117 atoms): 5,227 s on 16 vCPUs (AMD EPYC).", "first guesses at the step's saddles with the learned potential PET-MAD and D3(BJ) (117 atoms): 502 s on 16 vCPUs (AMD EPYC).", "searches for saddles and their ends with a learned potential, and not DFT, 3 runs (117 atoms): 58 to 217 s each on one shared H100.", "turning groups about their bonds, with no energies: 3 s on 4 vCPUs (AMD EPYC).", "relaxations with a learned potential, and not DFT, 2 runs (101 to 117 atoms): 51 to 68 s each on one shared H100.", "checks of the proposed structures with the learned potential PET-MAD and D3(BJ), 2 runs (117 atoms): 74 to 239 s each on 8 vCPUs (AMD EPYC).", "r²SCAN+rVV10 relaxation in our DFT code, with the learned potential PET-MAD choosing the steps, 10 runs (84 to 117 atoms): 41 to 166 s each on 16 vCPUs (AMD EPYC, Intel Xeon).", "r²SCAN+rVV10 single point in our DFT code, with a search for lower electronic states, 16 runs (84 to 117 atoms): 70 to 441 s each on 16 vCPUs (AMD EPYC, Intel Xeon).", "r²SCAN+rVV10 relaxation of a molecule in our DFT code, with the learned potential PET-MAD choosing the steps (33 atoms): 34 s on 16 vCPUs (AMD EPYC).", "r²SCAN+rVV10 single point of a molecule in our DFT code, with a search for lower electronic states (33 atoms): 33 s on 16 vCPUs (AMD EPYC).", "r²SCAN+rVV10 search for saddles and their ends in our DFT code, with the learned potential PET-MAD choosing the steps, 2 runs (117 atoms): 1,661 to 2,831 s each on 16 vCPUs (Intel Xeon).", "search for the lowest product with the learned potential PET-MAD and D3(BJ) (117 atoms): 485 s on 16 vCPUs (Intel Xeon).", "r²SCAN+rVV10 relaxation of a molecule in our DFT code, with the learned potential PET-MAD choosing the steps, 2 runs (16 atoms): 36 to 46 s each on 8 vCPUs (AMD EPYC, Intel Xeon).", "r²SCAN+rVV10 single point of a molecule in our DFT code, with a search for lower electronic states, 2 runs (16 atoms): 42 to 52 s each on 8 vCPUs (AMD EPYC, Intel Xeon).", "rev-vdW-DF2 single point in our DFT code, with a search for lower electronic states, 2 runs (84 to 101 atoms): 63 to 74 s each on 16 vCPUs (AMD EPYC, Intel Xeon).", "RPBE single point in our DFT code, with a search for lower electronic states, 2 runs (84 to 101 atoms): 54 to 61 s each on 16 vCPUs (Intel Xeon).", "HSE06-D3(BJ) single point in our DFT code, with a search for lower electronic states (101 atoms): 17 s on one H100.", "ωB97M-V single point in our DFT code, with a search for lower electronic states (101 atoms): 61 s on one H100.", "rev-vdW-DF2 single point of a molecule in our DFT code, with a search for lower electronic states (33 atoms): 24 s on 16 vCPUs (AMD EPYC).", "RPBE single point of a molecule in our DFT code, with a search for lower electronic states (33 atoms): 16 s on 16 vCPUs (AMD EPYC).", "HSE06-D3(BJ) single point of a molecule in our DFT code, with a search for lower electronic states (33 atoms): 10 s on one H200.", "ωB97M-V single point of a molecule in our DFT code, with a search for lower electronic states (33 atoms): 15 s on one H200.", "rev-vdW-DF2 single point of a molecule in our DFT code, with a search for lower electronic states (16 atoms): 77 s on 8 vCPUs (Intel Xeon).", "RPBE single point of a molecule in our DFT code, with a search for lower electronic states (16 atoms): 44 s on 8 vCPUs (Intel Xeon).", "HSE06-D3(BJ) single point of a molecule in our DFT code, with a search for lower electronic states (16 atoms): 76 s on 8 vCPUs (Intel Xeon).", "ωB97M-V single point of a molecule in our DFT code, with a search for lower electronic states (16 atoms): 150 s on 8 vCPUs (Intel Xeon).", "HSE06-D3(BJ) single point in our DFT code, with a search for lower electronic states (84 atoms): 21 s on one H200.", "ωB97M-V single point in our DFT code, with a search for lower electronic states (84 atoms): 45 s on one H200.", "rev-vdW-DF2 single points on 6 structures in our DFT code, with a search for lower electronic states (117 atoms): 461 s on 16 vCPUs (Intel Xeon 6975P-C).", "RPBE single points on 6 structures in our DFT code, with a search for lower electronic states (117 atoms): 319 s on 16 vCPUs (AMD EPYC).", "HSE06-D3(BJ) single points on 6 structures in our DFT code, with a search for lower electronic states (117 atoms): 98 s on one H100.", "ωB97M-V single points on 6 structures in our DFT code, with a search for lower electronic states (117 atoms): 266 s on one H100.", "r²SCAN+rVV10 force constants by finite differences in our DFT code, 8 runs (33 to 117 atoms): 139 to 1,678 s each on 16 vCPUs (AMD EPYC, Intel Xeon).", "r²SCAN+rVV10 force constants by finite differences in our DFT code (16 atoms): 563 s on 8 vCPUs (Intel Xeon).", "single points of a molecule or a capped cluster in HSE06-D3(BJ), ωB97M-V, r²SCAN+rVV10, in a triple-zeta basis, in our DFT code, 9 runs (6 to 39 atoms): 10 to 70 s each on 8 vCPUs (AMD EPYC, Intel Xeon).", "CCSD(T) of a molecule or a capped cluster in a triple-zeta basis, with MP2 in a quadruple-zeta one, in our DFT code, 2 runs (6 to 16 atoms): 5 to 42 s each on 8 vCPUs (AMD EPYC).", "CCSD(T) of a molecule or a capped cluster in a triple-zeta basis, with MP2 in a quadruple-zeta one, in our DFT code, 6 runs (33 to 39 atoms): 261 to 1,130 s each on 32 vCPUs (AMD EPYC, Intel Xeon).", "CCSD(T) of a molecule or a capped cluster in a triple-zeta basis, with MP2 in a quadruple-zeta one, in our DFT code (23 atoms): 271 s on 16 vCPUs (Intel Xeon)."]}